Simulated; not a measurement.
{"formula": "Gd5Pd2O12", "space_group": "C2/m", "property": "electric field gradients and quadrupole couplings", "method": {"name": "r²SCAN", "program": "dft", "known_error": "In our tests on 74 crystals, none a known magnet or with a U, 83 quadrupole couplings lay typically 10% from the measured ones, but small ones can be far off, and in four salts with nearly degenerate d orbitals Fe's Mössbauer splittings were mostly 1.6 to 3 times too large."}, "notes": ["The gradients are for atoms at rest. Vzz is the tensor's principal value of largest size. A coupling is the size of eQVzz/h, for the isotope's tabulated quadrupole moment Q (Stone, IAEA, INDC(NDS)-0833, 2021). A site's number counts its element's sites in the structure's order.", "Spin–orbit coupling is left out, which can move the gradients at and beside Gd. In our tests it moved some heavy elements' by next to nothing, and Bi's in Bi₂Se₃ by over half.", "The gradient at Gd1, Gd2 and Gd3 is less sure than the known error says: in our tests on three metals, Gd's was 0.4 to 1.6 times the measured one.", "The gradients are those of the magnetic state, whose order, uneven filling of the orbitals or slight distortion can give a site a gradient or an asymmetry that the structure's symmetry forbids. Where it makes a site's atoms differ, the largest is given. An NQR line leaves out the hyperfine field of that order, which would split it.", "The remaining notes are on the crystal's structure and ground state.", "Without a U, r²SCAN can turn an insulating oxide or halide with moments into a metal.", "r²SCAN can choose the wrong magnetic order in a metal."], "caution": "The crystal's structure or ground state is in some doubt; see the notes after the results.", "structure": {"cell": {"a": 12.531, "b": 5.896, "c": 7.314, "beta": 107.08}, "sites": [["Gd", "2a", 0, 0, 0], ["Gd", "4i", 0.3028, 0, 0.1419], ["Gd", "4i", 0.3068, 0, 0.6657], ["Pd", "4h", 0, 0.2471, 0.5], ["O", "4i", 0.0001, 0, 0.6816], ["O", "4i", 0.4998, 0, 0.3151], ["O", "8j", 0.1525, 0.2492, 0.0741], ["O", "8j", 0.1646, 0.262, 0.5829]], "relaxed_in": "r²SCAN", "starting_structure": "a guess, made by putting other elements into another crystal's structure, and relaxing or resizing it with learned potentials"}, "values": {"sites": {"Gd1": {"Vzz_1e21_V_per_m2": -18.4, "asymmetry": 0.17, "isotope": "155Gd", "quadrupole_coupling_size_MHz": 564, "highest_NQR_line_MHz": 283}, "Gd2": {"Vzz_1e21_V_per_m2": 3.41, "asymmetry": 0.3, "isotope": "155Gd", "quadrupole_coupling_size_MHz": 105, "highest_NQR_line_MHz": 53.1}, "Gd3": {"Vzz_1e21_V_per_m2": 4.12, "asymmetry": 0.19, "isotope": "155Gd", "quadrupole_coupling_size_MHz": 126, "highest_NQR_line_MHz": 63.6}, "Pd": {"Vzz_1e21_V_per_m2": null}, "O1": {"Vzz_1e21_V_per_m2": -13.2, "asymmetry": 0.3, "Vzz_axis": "at 90° to its shortest bond (to Pd)", "isotope": "17O", "quadrupole_coupling_size_MHz": 8.14, "highest_NQR_line_MHz": 2.4}, "O2": {"Vzz_1e21_V_per_m2": -10.8, "asymmetry": 0.37, "Vzz_axis": "at 90° to its shortest bond (to Pd)", "isotope": "17O", "quadrupole_coupling_size_MHz": 6.7, "highest_NQR_line_MHz": 1.96}, "O3": {"Vzz_1e21_V_per_m2": -0.61, "asymmetry": 0.66, "Vzz_axis": "towards a neighbouring Gd", "isotope": "17O", "quadrupole_coupling_size_MHz": 0.379, "highest_NQR_line_MHz": 0.106}, "O4": {"Vzz_1e21_V_per_m2": 10.2, "asymmetry": 0.2, "Vzz_axis": "towards a neighbouring Pd", "isotope": "17O", "quadrupole_coupling_size_MHz": 6.33, "highest_NQR_line_MHz": 1.88}}}, "ground_state": {"method": "r²SCAN", "program": "dft", "energy_above_hull_meV_per_atom": 26, "magnetic_order": "ferromagnetic", "kind_of_order_is_decided_in_this_method": false}, "notes_on_the_results": {"notes": ["In 10²¹ V/m², Vzz comes out as −4.87 (asymmetry 0.02) at Pd. That isn't given as a value, since it's what is left of large parts that cancel, on which our codes have disagreed.", "By Löwdin's projections, O1's p orbital along the axis of Vzz holds 1.83 electrons, and the two across it 1.52 each on average; O2's p orbital along the axis of Vzz holds 1.78 electrons, and the two across it 1.55 each on average; O4's p orbital along the axis of Vzz holds 1.48 electrons, and the two across it 1.72 each on average. These counts move charge from anions to cations, so they compare only between sites with like neighbours, and to about 0.03 electron. In our tests such counts followed large changes of a gradient, but not always those of about 10%.", "At Gd1, Gd2 and Gd3, a coarser mesh of k-points may change the gradient by up to a quarter, or by 0.04 × 10²¹ V/m² where it is small.", "The remaining notes are on the crystal's structure and ground state.", "The magnetic order is undecided, since the lowest states are too close to rank with confidence."]}, "run_times": {"this_property": ["r²SCAN single point with electric field gradients, 2 runs (19 atoms, spin-polarised): 2.9 min (336 k-points) and 8.0 min (784 k-points) on 16 vCPUs (Intel Xeon).", "r²SCAN single point (19 atoms, 384 k-points, spin-polarised): 3.6 min on 16 vCPUs (Intel Xeon).", "Together these used 3.9 vCPU-hours."]}}